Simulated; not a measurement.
{"formula": "C22H12N2O2S", "space_group": "P-1", "property": "effective masses", "method": {"name": "r²SCAN+rVV10 without spin–orbit coupling or phonons, as the bare bands' conductivity masses, averaged over each edge's carriers at 300 K", "program": "The DFT code and BoltzTraP2 26.3.1"}, "notes": ["A carrier's mass is the harmonic mean over directions.", "The distance to the next band is the least at one k-point, among the states within 0.1 eV of the edge.", "A density-of-states mass gives the effective density of states at 300 K, and can lie under the conductivity mass where a band isn't parabolic.", "Values are capped at 50 mₑ. A heavier mass is only rough, and the interpolation's noise can make it far too light.", "Coordinates of k are in the reciprocal axes of the conventional cell."], "caution": "The crystal's structure or ground state is in some doubt; see the notes after the results.", "structure": {"cell": {"a": 7.035, "b": 10.478, "c": 10.571, "alpha": 97.68, "beta": 93.02, "gamma": 98.95}, "sites": [["C", "2i", 0.1002, 0.3213, 0.467], ["C", "2i", 0.1152, 0.1925, 0.4836], ["C", "2i", 0.1239, 0.3594, 0.349], ["C", "2i", 0.1503, 0.1029, 0.3833], ["C", "2i", 0.1608, 0.2699, 0.2445], ["C", "2i", 0.1732, 0.1379, 0.2596], ["C", "2i", 0.1837, 0.3097, 0.1237], ["C", "2i", 0.2078, 0.0504, 0.1491], ["C", "2i", 0.2133, 0.9148, 0.1528], ["C", "2i", 0.2206, 0.2256, 0.0203], ["C", "2i", 0.2345, 0.0944, 0.0298], ["C", "2i", 0.2511, 0.8255, 0.0343], ["C", "2i", 0.2738, 0.0078, 0.9148], ["C", "2i", 0.2814, 0.8742, 0.9152], ["C", "2i", 0.3061, 0.0604, 0.8002], ["C", "2i", 0.3178, 0.7923, 0.8013], ["C", "2i", 0.3287, 0.658, 0.7939], ["C", "2i", 0.3392, 0.9837, 0.6906], ["C", "2i", 0.3449, 0.8499, 0.687], ["C", "2i", 0.3647, 0.5868, 0.6811], ["C", "2i", 0.3787, 0.7739, 0.5724], ["C", "2i", 0.3891, 0.6439, 0.5691], ["H", "2i", 0.0702, 0.3891, 0.5473], ["H", "2i", 0.0966, 0.1626, 0.5772], ["H", "2i", 0.1134, 0.4579, 0.3323], ["H", "2i", 0.1602, 0.0047, 0.3994], ["H", "2i", 0.1696, 0.4092, 0.1123], ["H", "2i", 0.236, 0.2633, 0.9306], ["H", "2i", 0.3081, 0.6099, 0.8772], ["H", "2i", 0.3069, 0.1628, 0.796], ["H", "2i", 0.3742, 0.4844, 0.6799], ["H", "2i", 0.3632, 0.0274, 0.604], ["H", "2i", 0.3952, 0.8198, 0.4867], ["H", "2i", 0.4141, 0.5864, 0.4804], ["O", "2i", 0.0225, 0.6182, 0.2117], ["O", "2i", 0.3711, 0.6675, 0.2734], ["N", "2i", 0.1858, 0.854, 0.2514], ["N", "2i", 0.2515, 0.7062, 0.0548], ["S", "2i", 0.2059, 0.6991, 0.206]], "relaxed_in": "r²SCAN+rVV10", "starting_structure": "a measured one from the Crystallography Open Database"}, "values": {"electron_mass_mₑ": 8.3, "electron_masses_by_direction_mₑ": {"along a": 3.1, "at 9° from b": 33, "at 3° from the normal to the ab plane": "over 50"}, "electron_density_of_states_mass_mₑ": 6.3, "effective_density_of_conduction_states_at_300_K_per_cm3": 4e+20, "conduction_bottom_at": "zone-boundary point k = (0, 0, 0.5)", "distance_to_the_next_conduction_band_eV": 0.15, "hole_mass_mₑ": 11, "hole_masses_by_direction_mₑ": {"at 6° from [1−1−1]": 5.3, "at 21° from the normal to the bc plane": 12, "at 8° from [01−1]": "over 50"}, "hole_density_of_states_mass_mₑ": 8.5, "effective_density_of_valence_states_at_300_K_per_cm3": 6.3e+20, "valence_top_at": "zone-boundary point k = (0, 0, 0.5)", "distance_to_the_next_valence_band_eV": 0.13}, "ground_state": {"method": "r²SCAN+rVV10", "program": "dft", "energy_above_hull_meV_per_atom": 243, "magnetic_order": "none"}, "notes_on_the_results": {"notes": ["Electrons, whose edge lies at the zone-boundary point k = (0, 0, 0.5): 3.14 mₑ along a, 32.6 at 9° from b and 87 at 3° from the normal to the ab plane, with a harmonic mean of 8.32. Their density-of-states mass, with all bands and valleys, is 6.30 mₑ. At the edge's own wavevector, the next band lies 0.32 eV higher. Among the states within 0.1 eV of the edge, that vertical distance falls to about 0.15 eV.", "Holes, whose edge lies at the zone-boundary point k = (0, 0, 0.5): 5.34 mₑ at 6° from [1−1−1], 12.5 at 21° from the normal to the bc plane and 67 at 8° from [01−1], with a harmonic mean of 10.6. Their density-of-states mass, with all bands and valleys, is 8.54 mₑ. At the edge's own wavevector, the next band lies 0.27 eV lower. Among the states within 0.1 eV of the edge, that vertical distance falls to about 0.13 eV.", "The remaining notes are on the crystal's structure and ground state.", "In our tests on crystals of molecules, so narrow a gap in r²SCAN+rVV10 was typically 25 to 40% narrower than HSE06's, which may itself be too narrow."], "on_the_method": {"known_error": "We have no test on crystals of molecules or on bands as narrow as its electrons' and holes', whose masses depend strongly on the functional, and whose real carriers often hop as small polarons."}}, "run_times": {"this_property": ["r²SCAN+rVV10 single point with band energies, 4 runs (78 atoms, 18 k-points): from 14 s (bands at 37 k-points) to 2.1 min (bands at 276 k-points) on 16 vCPUs, summing to 4.1 min.", "BoltzTraP2, band interpolation and Boltzmann transport (78 atoms, 6 bands, 281 irreducible k-points): 2 s on 4 vCPUs (AMD EPYC).", "Together these used 66 vCPU-minutes."]}}